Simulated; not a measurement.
{"formula": "GdN", "space_group": "Fm-3m", "property": "relaxed structure and ground state", "method": {"name": "BEEF-vdW", "program": "VASP 6.6.1", "in_general": "The crystal is relaxed with density functional theory in VASP, a plane-wave PAW code, using BEEF-vdW, a nonlocal van der Waals functional that was trained on molecules, solids and surfaces, with spin. DFT starts from a learned potential's guess (PET-MAD or PET-OMat) where that lies near the starting structure, and from the starting structure too where the guess goes far. A few collinear magnetic orders are tried wherever a moment survives, and the relaxation keeps the starting symmetry unless such an order lowers it. All this is at 0 K, for perfectly ordered crystals, without zero-point energy, spin–orbit coupling or a Hubbard U. VASP gives the energies, forces and stresses, and our own optimiser moves the atoms and the cell, with the stress corrected for the finite cutoff."}, "caution": "Some of these results are doubtful; see the notes after them.", "values": {"volume_Å3_per_atom": 15.75, "density_g_per_cm3": 9.03, "formation_energy_eV_per_atom": -1.531, "band_gap_eV": 0.0, "magnetic_order": "ferromagnetic", "net_spin_moment_μB_per_formula_unit": 7.0, "largest_atomic_spin_moment_μB": 6.89}, "structure": {"cell": {"a": 5.013}, "sites": [["Gd", "4a", 0, 0, 0], ["N", "4b", 0.5, 0.5, 0.5]], "relaxed_in": "BEEF-vdW", "starting_structure": "a measured one from the Crystallography Open Database", "before_relaxation": {"space_group": "Fm-3m", "cell": {"a": 4.999}, "sites": [["Gd", "4a", 0, 0, 0], ["N", "4b", 0.5, 0.5, 0.5]]}}, "measured": ["Measured at an unlisted temperature: a = 4.999 Å (Wyckoff, Crystal Structures, volume 1, 1963; COD 9008638). The relaxed volume is 0.8% larger."], "notes_on_the_results": {"notes": ["Relaxed GdN: space group Fm-3m, 2 atoms in the primitive cell, 15.75 Å³ per atom, 9.03 g/cm³", "Neighbours: Gd has 6 N at 2.51 Å and 12 Gd at 3.54 Å [GdN₆ octahedron]. N has 6 Gd at 2.51 Å.", "Formation energy: −1.531 eV per atom, from hcp Gd (space group P6_3/mmc, antiferromagnetic in BEEF-vdW, unlike the real metal) and N₂ molecules.", "Magnetism: undecided, since the lowest states are too close to rank with confidence. One has opposed spins and no net moment, and the results here are for another, which is ferromagnetic, with a net moment of 7.00 μB per formula unit (μ₀M = 2.590 T). The pairs that N bridges at over 140° are Gd–N–Gd at 5.01 Å (180°). The moments within atomic spheres, whose radii are about 0.4 of each atom's shortest bond and so grow with it, are Gd 6.89, N −0.10 μB.", "This is the lowest state found from five collinear starts. On the structure relaxed from parallel spins, rougher runs with fewer k-points give the states these energies in meV per Gd, by the share of Gd–Gd pairs that are opposed: parallel, 0; 1/3 at 3.54 Å and 1/3 at 5.01 Å, +3.8; 2/3 at 3.54 Å and none at 5.01 Å, +4.5; 2/3 at 3.54 Å and 1/3 at 5.01 Å, +5.4; half at 3.54 Å and all at 5.01 Å, +6.0. With each relaxed and with the full k-points, the best other state of short period lies 3.9 meV per Gd higher. An order that turns over less often, as with two layers up and two down, or unevenly, as with one spin in four, lies closer to parallel spins, at +3.3 meV per Gd with the full k-points, but isn't counted as the best other state.", "Band gap (BEEF-vdW): none, as the valence and conduction bands overlap, by at least 0.44 eV. The density of states at the Fermi level, averaged over about 0.1 eV, is 0.03 per eV per atom. Its spin polarisation is 100%, in favour of the majority spin. It is a half-metal: the minority spin has a gap of 1.25 eV, with the Fermi level 0.87 eV above the gap's lower edge."]}, "run_times": {"this_calculation": ["VASP, BEEF-vdW single point, 8 runs (spin-polarised): from 24 s (2 atoms, 11×11×11 k-mesh, light settings) to 5.0 min (8 atoms, 864 k-points) on 16 vCPUs, summing to 13 min.", "The learned potential PET-OMat, finite-difference Hessian to precondition DFT's relaxation, 4 runs: from 8 s (2 atoms) to 9 s (4 atoms) on 4 vCPUs (Intel Xeon), summing to 34 s.", "VASP, BEEF-vdW relaxation, 4 runs (spin-polarised, 3 steps): from 79 s (2 atoms, 11×11×11 k-mesh) to 4.5 min (4 atoms, 1,728 k-points) on 16 vCPUs (Intel Xeon), summing to 9.3 min.", "VASP, BEEF-vdW single point with band energies (2 atoms, 3,456 k-points, bands at 541 k-points, spin-polarised): 1.9 min on 16 vCPUs (AMD EPYC).", "Together these used 6.6 vCPU-hours."]}}